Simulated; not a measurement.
{"film": "amorphous In–Si oxide (In:Si = 14:1)", "defect": "an oxygen vacancy", "series": "Oxygen vacancies in amorphous In–Si oxide (In:Si = 14:1), from site to site", "method": "Plane-wave PAW DFT in our DFT code, at the one k-point (¼, ¼, ¼) and at the film's own fixed lattice. r²SCAN found the structures, with the middle of a smooth cutoff at 330 eV in the searches and then at 540 eV. HSE06, DD-PBE0 and HISS are single points at those structures, at 510 eV. DD-PBE0 has 1/ε∞ = 0.252 of exact exchange, by the film's calculated ε∞, and HISS is a double range-separated hybrid. An even number of electrons was relaxed without spin, and then tested for a lower magnetic state in r²SCAN, but in the hybrids only at saddles with a narrow gap. \"HSE06, relaxed\" is no single point, but has each structure converged again in HSE06. At each charge DFT relaxed starting structures about the site, and for a full shell that stayed there a learned potential proposed more. The lowest form at the site was taken, which needn't be the lowest in the cell. Where hops were searched, it then settled, step by step, into any lower minimum that it reaches with its electrons kept, either over less than 0.2 eV or, if that minimum is no hop away, by a way no higher than its lowest hop. Values are for the settled form unless they say otherwise. A vacancy lies at that O site of the perfect film which is left over when all O are matched to those by the least movement, so it can move while trapped electrons stay on some of the same metals. An ionised one often settles at another site, and its main level then includes that move. Annealing, which wasn't done, would let an ionised one find lower sites and the glass close up further about it, and so raise its levels. Where no other start held two electrons, some moved metals or an O by 1 to 3 Å to make room for them, and how fast such a form arises is unknown. A formation energy has the Fermi level at the conduction edge, counts O from ½O₂ and H from ½H₂ at rest, and has Kumagai and Oba's correction for a charge's images. A level (q/q′) is the Fermi level at which those charges tie. Levels are counted from the same method's conduction edge in the perfect cell, with its atoms at rest, so a negative one is in the gap and a positive one in the band. That edge is at Γ, from a 2×2×2 mesh. Electrons that spread over more than a quarter of the atoms are the band's, and give no value. Atoms' shares and charges, lengths and harmonic wavenumbers are r²SCAN's. A free energy adds the ideal gas and three modes for each atom that comes or goes, and no other change in the film's vibrations or edges. To see whether the glass itself had relaxed, each full shell's form was undone, with any missing O put back in the best of up to 25 holes. A form one hop away wasn't, and may include such a gain. It's the end of one of the lowest few hops, and others may end lower. A metal counts as bonded to O and to H within 2.65 and 2.45 Å for In and 2.15 and 1.95 Å for Si. A bond to O is broken or made if it passes that by 0.15 Å on both sides. Coordinates are in Å from the O, the vacant site, the H or the middle of two H.", "film's_making": "The film is modelled by 6 cubic and periodic cells of 152 atoms, with no surface and no hydrogen of their own. They're fully oxidised (In at +3, Si at +4), so no cation dopes them, and they have no carriers. A learned potential cooled each from a melt, at 30 K/ps from 1,900 to 700 K, at no pressure. Its cations began mixed at random, and cells so small can't show whether they would separate. 1 more of this film's cells was dropped for beginning to crystallise. r²SCAN relaxed the cells to zero pressure, though a cube keeps a shear stress, mostly of 1 to 2 GPa, and aged them: it put a vacancy (neutral, and +2) or a proton at each O, or a hydride beside each metal atom, relaxed, undid that and relaxed again, and kept forms that were over 0.04 eV lower with no O–O or metal–metal bond. A wider search can still find lower ones. A sputtered or ALD film isn't made so, and its structure may differ.", "known_errors": "A random sample of defects was repeated, across some tens of amorphous oxides of In or Sn with various other cations. At the same structures, 34 r²SCAN levels differed in VASP by 0.03 eV, and 70 formation energies by 0.05 (root mean squares; 2 and 4% of the gap). From each method's conduction edge, 136 levels lay on average 0.53 eV higher in r²SCAN than in the RPA with G₀W₀'s edge, and 0.38 higher in HSE06 (20 and 14% of G₀W₀'s gap). DD-PBE0's and HISS's differed from the RPA's by 2 and 4% of it (root mean squares), though their gaps are 19 and 23% wider. None of those was a one-electron level, or that of a hydroxyl's own search. The following tests are of the same methods in amorphous In–Ga–Zn oxides, and not in this film. At 34 sites r²SCAN's search was repeated with twice the effort and another seed. Of their 60 forms, 49 kept their energy within 0.05 eV. Seven came out lower, by up to 0.4 eV (about 30% of r²SCAN's gap), and four higher, by up to 0.75. Forms in five compositions were relaxed again in cells eight times as large, in r²SCAN at the lower cutoff and with no new search. Some bare vacancies then gave their electrons to the band, and fell by 0.4 to 1.5 eV (30% of r²SCAN's gap or more), so the small cell can hold forms that a film wouldn't. They were all three neutral ones whose filled level lay within 0.3 eV of the conduction edge, three of 13 from there to 0.7, and seven of nine at +1 within 0.6, but none of 13 deeper forms. With electrons kept at the defect, 39 levels moved by 0.05 eV (root mean square; 4% of that gap), and 81 formation energies by 0.06, but 20 others, in which more than five atoms move over 0.5 Å, by 0.18 (15%). Where the ionised vacancy barely stays at its site, how far it settles depends on the search. ", "lab_check": "Nothing that this method gives for defects in this film has been checked against measurements. Against six measured amorphous oxides with Sn or Mg, HSE06's gaps were on average 31% too narrow, and HISS's and DD-PBE0's 12 and 15% off (root mean squares). What follows is of the same method in oxides of In, Ga and Zn alone. We found no measured thermodynamic level or formation energy of this defect in an amorphous film, so those and their trends with composition are unchecked. In crystalline ZnO, each method makes the vacancy deep, with no stable +1 charge, as is observed. Its filled level's depth there was 32% (1.0 eV) less than its absorption peak's energy in HSE06, which misses our bar of 0.8 eV, and 9 to 11% less in DD-PBE0 and HISS. With no bar set, 53 neutral vacancies' filled levels in amorphous InGaZnO₄ were compared with the mean optical depths of states in two sorts of transistor, which were put down to vacancies only by comparison with DFT. On average HSE06's were 17 and 31% too shallow, DD-PBE0's 36 and 13% too deep, and HISS's within 15%. HSE06's gap of amorphous InGaZnO₄ is 21% under measured ones, and DD-PBE0's and HISS's are 8 to 9% over.", "cell": {"atoms": "In56 Si4 O92", "side_Å": 12.58, "film's_density_g/cm³": 6.66}, "site": "cell 6, site 100 (In3), an O that was chosen at random, apart from its cell's others, but its defect then led to a lower form of the cell, in which it needn't be a typical one", "that_O_in_the_perfect_film": {"its_metals_(and_how_many_O_each_has)": "In at 2.04 Å (5 O), In at 2.12 Å (5 O), In at 2.21 Å (6 O)", "Bader_charge_e": -1.28, "electron's_potential_energy_over_the_mean_at_O_eV": 0.31, "atoms_within_3.5_Å_xyz": "O 0.00 0.00 0.00; In 2.04 -0.10 0.05; In -1.34 -0.22 -1.63; In -1.11 -1.42 1.28; O -2.38 -1.73 -0.45; O -0.07 -2.98 0.30; O -2.49 1.40 -0.90; O 2.03 0.02 2.22; O -2.22 0.26 2.08; In -2.13 2.16 1.07; O -0.58 -1.81 -2.69; O 2.77 2.00 0.26; O 2.90 0.24 -1.84; O -0.12 3.29 1.06; O -0.71 1.03 -3.24; O -0.15 -1.29 3.22"}, "cell's_gap_eV": {"r²SCAN": 1.08, "HSE06": 2.02, "DD-PBE0": 2.72, "HISS": 2.94, "HSE06, relaxed": 2.05}, "calculated_static_permittivity_in_the_correction": 15.2, "charges": [{"charge": "+2", "starting_structures": "30, of which 5 went to another place or bonding", "film's_change": {"furthest_move": "O by 1.26 Å", "move_over_0.5_Å": "9 O and 1 In", "bonds_broken": "7 In–O", "bonds_made": "9 In–O"}, "atoms_within_3.5_Å_xyz": "O 0.55 -1.88 0.33; In 2.06 -0.40 0.17; In -1.21 -1.49 1.34; In -1.77 -0.25 -1.99; O 0.03 2.62 0.94; O -2.44 1.38 -0.94; O 1.95 0.01 2.25; O -2.19 0.24 2.02; O -2.32 -1.83 -0.50; In -2.06 2.14 1.03; O 2.68 -0.32 -1.79; O -0.39 1.00 -3.09; O -0.68 -1.80 -2.74; O 2.85 1.83 0.21", "formation_energy_eV": {"r²SCAN": 2.08, "HSE06": 2.35, "DD-PBE0": 2.98, "HISS": 3.63, "HSE06, relaxed": 2.52}, "of_which_the_images'_correction_in_r²SCAN_eV": 0.26, "a_lower_form_one_hop_away": {"hop": "the vacancy moves", "barrier_in_r²SCAN_eV": 0.24, "formation_energy_eV": {"r²SCAN": 1.72, "HSE06": 1.97, "DD-PBE0": 2.61, "HISS": 3.23}}}, {"charge": "+1", "starting_structures": "5, of which 3 gave electrons to the conduction band", "trapped_electrons": {"of_the_highest_filled_level": "In with 4 O has 34% (and gains 0.46 e)"}, "film's_change": {"furthest_move": "In by 0.58 Å", "move_over_0.5_Å": "1 In", "bonds_made": "3 In–O"}, "trapped_electrons'_Kohn–Sham_level_eV": {"r²SCAN": -0.17, "HSE06": -0.53, "DD-PBE0": -1.17, "HISS": -1.01}, "formation_energy_eV": {"r²SCAN": 3.13, "HSE06": 3.18, "DD-PBE0": 3.51, "HISS": 4.03}, "of_which_the_images'_correction_in_r²SCAN_eV": 0.11}, {"charge": "0", "starting_structures": "29, of which 6 gave electrons to the conduction band", "trapped_electrons": {"of_the_highest_filled_level": "In with 4 O has 21% (and gains 0.65 e), In with 4 O has 15% (and gains 0.51 e)", "closest_of_those_metals": "In–In at 3.05 Å, against 3.77 in the perfect film"}, "film's_change": {"furthest_move": "O by 0.94 Å", "move_over_0.5_Å": "1 O and 1 In", "bonds_made": "1 In–O"}, "atoms_within_3.5_Å_xyz": "In -0.84 -0.18 -1.45; In 1.90 -0.10 -0.11; In -1.24 -1.61 1.37; O -2.28 1.36 -0.88; O -2.27 -1.67 -0.49; O 1.93 0.02 2.12; O 0.00 -2.90 0.28; O -2.19 0.19 2.06; In -2.17 2.15 1.12; O -0.39 -1.83 -2.71; O 2.74 2.00 0.24; O -0.11 3.27 1.07; O -0.61 0.93 -3.32", "trapped_electrons'_Kohn–Sham_level_eV": {"r²SCAN": -0.69, "HSE06": -1.25, "DD-PBE0": -1.92, "HISS": -1.84, "HSE06, relaxed": -1.31}, "formation_energy_eV": {"r²SCAN": 3.29, "HSE06": 3.07, "DD-PBE0": 3.09, "HISS": 3.55, "HSE06, relaxed": 3.1}}], "level_(+2/0)_from_the_conduction_edge_eV": {"r²SCAN": 0.6, "HSE06": 0.36, "DD-PBE0": 0.06, "HISS": -0.04, "HSE06, relaxed": 0.29}, "that_level_with_the_lower_forms_one_hop_away_eV": {"r²SCAN": 0.78, "HSE06": 0.55, "DD-PBE0": 0.24, "HISS": 0.16}, "stable_charge_at_the_conduction_edge,_before_any_hop": {"r²SCAN": "+2", "HSE06": "+2", "DD-PBE0": "+2", "HISS": "0", "HSE06, relaxed": "+2"}, "those_methods_agree_on_it": false, "levels_with_every_charge_at_the_chosen_site_eV": {"(+2/+1)": {"r²SCAN": 1.05, "HSE06": 0.84, "DD-PBE0": 0.53, "HISS": 0.4}, "(+1/0)": {"r²SCAN": 0.15, "HSE06": -0.11, "DD-PBE0": -0.42, "HISS": -0.48}}, "correlation_energy_U_there,_the_second_electron's_level_less_the_first's_eV": {"r²SCAN": -0.9, "HSE06": -0.94, "DD-PBE0": -0.95, "HISS": -0.89}, "notes": ["Adding this defect and undoing it lowered the cell by 1.43 eV in r²SCAN, so the search began again from the lower cell, in which the chosen O may have moved, and all values are counted from that.", "At charge +1, in relaxed HSE06, the electrons lie in the conduction band, so there is no value.", "At charge +1, in r²SCAN and HSE06, the highest filled level lies over the conduction edge or within 0.6 eV of it, so in a larger cell the band may take its electrons.", "At charge +1, the program warns of gap_may_close in relaxed HSE06.", "At charge +1, relaxing in HSE06 led to another structure, with a move of 0.9 Å, so that has no value.", "In HISS, the other charge is the stable one after that hop."], "note_on_the_runs": "A run of rough relaxations has up to four, with the time of all and the steps of the longest.", "run_times": ["rough r²SCAN relaxations of a search, in our DFT code, 128 runs (151 to 152 atoms): 58 to 2,188 s each on 4 vCPUs (AMD EPYC, Intel Xeon).", "relaxations with a learned potential, and not DFT, 8 runs (151 atoms): 6 to 12 s each on one shared H100.", "r²SCAN relaxation and single point, in our DFT code, 9 runs (151 to 152 atoms): 143 to 365 s each on 8 vCPUs (AMD EPYC).", "single points in HSE06, DD-PBE0, HISS, with the search for lower states, in our DFT code, 4 runs (151 to 152 atoms): 39 to 107 s each on one H100.", "HSE06 relaxation and single point, in our DFT code, 4 runs (151 to 152 atoms): 26 to 62 s each on one H100.", "the molecule O₂ in each method, in our DFT code (2 atoms): 72 s on one H200.", "r²SCAN force constants by finite differences, in our DFT code (152 atoms): 142 s on 8 vCPUs (AMD EPYC).", "single points in r²SCAN, HSE06, DD-PBE0, HISS, with the search for lower states, in our DFT code (152 atoms): 123 s on one H100.", "single points in HSE06, with the search for lower states, in our DFT code (152 atoms): 36 s on one H100."]}